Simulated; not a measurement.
{"formula": "Pd3Pt2Ag", "space_group": "P4/mmm", "property": "electric field gradients and quadrupole couplings", "method": {"name": "r²SCAN", "program": "our DFT code", "known_error": "These runs use our DFT code's usual PAW data, as the ground state did."}, "notes": ["The gradients are for atoms at rest. Vzz is the tensor's principal value of largest size. A coupling is the size of eQVzz/h, for the isotope's tabulated quadrupole moment Q (Stone, IAEA, INDC(NDS)-0833, 2021). A site's number counts its element's sites in the structure's order.", "Spin–orbit coupling is left out, which can move the gradients at and beside Pt. In our tests it moved some heavy elements' by next to nothing, and Bi's in Bi₂Se₃ by over half.", "We haven't compared a gradient at Pt with measurement, so the known error doesn't cover it.", "The gradients are those of the magnetic state, whose order, uneven filling of the orbitals or slight distortion can give a site a gradient or an asymmetry that the structure's symmetry forbids. Where it makes a site's atoms differ, the largest is given. An NQR line leaves out the hyperfine field of that order, which would split it."], "caution": "Some of these results are doubtful; see the notes after them.", "values": {"sites": {"Pd1": {"Vzz_1e21_V_per_m2": 2.49, "asymmetry": 0.0, "isotope": "105Pd", "quadrupole_coupling_size_MHz": 39.7, "highest_NQR_line_MHz": 11.9}, "Pd2": {"Vzz_1e21_V_per_m2": -1.27, "asymmetry": 0.0, "isotope": "105Pd", "quadrupole_coupling_size_MHz": 20.3, "highest_NQR_line_MHz": 6.08}, "Pt": {"Vzz_1e21_V_per_m2": -1.79, "asymmetry": 0.0, "Vzz_axis": "along c"}, "Ag": {"Vzz_1e21_V_per_m2": -1.31, "asymmetry": 0.0}}}, "structure": {"cell": {"a": 2.774, "c": 11.987}, "sites": [["Pd", "1a", 0, 0, 0], ["Pd", "2g", 0, 0, 0.3276], ["Pt", "2h", 0.5, 0.5, 0.1632], ["Ag", "1d", 0.5, 0.5, 0.5]], "relaxed_in": "r²SCAN", "starting_structure": "a calculated one from the Alexandria database"}, "ground_state": {"method": "r²SCAN", "program": "our DFT code", "energy_above_hull_meV_per_atom": 20, "magnetic_order": "ferromagnetic", "kind_of_order_is_decided_in_this_method": false}, "notes_on_the_results": {"notes": ["By Löwdin's projections in our DFT code, Pt's d orbitals hold 8.97 electrons, and dxy + dx²−y² − (dxz + dyz)/2 − dz² is −0.06, with z along the axis of Vzz. These counts move charge from anions to cations, so they compare only between sites with like neighbours, and to about 0.03 electron. A positive imbalance makes Vzz more positive, but uneven p orbitals, which aren't counted, often outweigh it.", "The gradient at Pd1, Pd2 and Pt is what is left of large parts that cancel. In our repeats of gradients over 0.3 × 10²¹ V/m² that passed our other checks, our DFT code's and VASP's sizes differed by over a quarter at 3 of 36 sites of Pd.", "At Pd1, Pd2 and Ag, a coarser mesh of k-points may change the gradient by up to a quarter, or by 0.04 × 10²¹ V/m² where it is small.", "The remaining notes are on the crystal's structure and ground state.", "The magnetic order is undecided, since the lowest states are too close to rank with confidence. DFT often gives a metal weak moments that the real one lacks, so this one's may not be real.", "Spin–orbit coupling takes the ground state's largest spin moment from 0.42 to 0.13 μB."]}, "run_times": {"this_property": ["Our DFT code, r²SCAN single point with electric field gradients, 3 runs (6 atoms, 4,410 k-points, spin-polarised): 54 s to 1.9 min each on 16 vCPUs (Intel Xeon), summing to 4.5 min.", "Our DFT code, r²SCAN search for the lowest filling of the orbitals with electric field gradients (6 atoms, 4,410 k-points, spin-polarised): 43 s on 16 vCPUs (Intel Xeon).", "Our DFT code, r²SCAN single point with electric field gradients on a coarser k-mesh as a check, 3 runs (6 atoms, 2,048 k-points, spin-polarised): 69 to 92 s each on 4 vCPUs (Intel Xeon), summing to 3.9 min.", "Our DFT code, r²SCAN search for the lowest filling of the orbitals with electric field gradients on a coarser k-mesh as a check (6 atoms, 2,048 k-points, spin-polarised): 1.8 min on 4 vCPUs (Intel Xeon).", "Our DFT code, r²SCAN single point (6 atoms, 1,296 k-points, spin-polarised): 81 s on 4 vCPUs (AMD EPYC).", "Together these used 1.9 vCPU-hours."]}}